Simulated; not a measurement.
{"formula": "BaGdAgSeS2", "space_group": "Cmcm", "property": "orbital make-up of the electronic states", "method": {"name": "r²SCAN+rVV10, with Löwdin's projections of the states", "program": "our DFT code", "known_error": "In our tests on 61 crystals, our DFT code and VASP agreed within 0.05 eV on a centre and 1 point on a share nine times in ten, but another choice of orbitals often changes a share by 10 to 60% of itself, and typically moves a centre by 0.1 eV, or by 0.3 for an early metal's d and 0.7 for a metal's p."}, "notes": ["Our DFT code projects the states on free atoms' orbitals, made orthogonal by Löwdin's method, and our own script averages over energy, so counts and shares are approximate.", "A shell's centre is the mean energy of the middle 80% of its filled states, over all its element's atoms, and its marks are the means around their 10% and 90% points. Its count includes its share of the bonds, so a formally empty shell has one too.", "r²SCAN puts Gd's filled 4f states about 3 eV too high, and its empty ones too low.", "Energies are from the valence-band top, and states are counted down to −12 eV, or −17 for Ba 5p, Gd 5d, Se 4p and S 3p. A shell may have gaps between its marks, so its centre is a mean and needn't be a level. Weight in a distant band can pull a mark far out, and the centre too.", "The shares of the highest filled and the lowest empty state are means over any states that are degenerate with them. Those within 0.3 eV can differ, since a flatter band nearby can outweigh that state.", "The rest of the states lies in shells that aren't named, such as most elements' outer s, or in no orbital, as between the atoms. Most metals' empty p shells aren't projected on, so their neighbours' counts and shares take in part of that weight.", "The empty d shell of Ba is projected on for the shares, and not for the counts.", "The d shells of Ba and Gd are wide enough to take in part of the neighbours' states, so their weight in the filled states can be too high.", "These states are calculated without spin–orbit coupling, which would split Ba 5p, Gd 4f and Se 4p.", "The remaining notes are on the crystal's structure and ground state.", "The gap in r²SCAN+rVV10 is typically 20 to 30% too narrow, by our tests.", "r²SCAN+rVV10 can choose the wrong magnetic order, or give one to a crystal that really has none."], "structure": {"cell": {"a": 4.16, "b": 13.892, "c": 10.605}, "sites": [["Ag", "4c", 0, 0.4692, 0.25], ["Ba", "4c", 0, 0.7577, 0.25], ["Gd", "4a", 0, 0, 0], ["Se", "4c", 0, 0.0845, 0.25], ["S", "8f", 0, 0.3682, 0.0548]], "relaxed_in": "r²SCAN+rVV10", "starting_structure": "a calculated one from the Open Quantum Materials Database"}, "values": {"filled_shells": {"Ag 4d": {"electrons_per_atom": 9.8, "centre_eV": -3.91, "lower_mark_eV": -4.6, "upper_mark_eV": -1.5}, "Ba 5p": {"electrons_per_atom": 6.0, "centre_eV": -12.67, "lower_mark_eV": -13.4, "upper_mark_eV": -11.7}, "Gd 5d": {"electrons_per_atom": 1.9, "centre_eV": null, "lower_mark_eV": null, "upper_mark_eV": -1.2}, "Gd 4f": {"electrons_per_atom": 7.1, "centre_eV": -4.61, "lower_mark_eV": -4.7, "upper_mark_eV": -4.4}, "Se 4p": {"electrons_per_atom": 5.0, "centre_eV": -2.4, "lower_mark_eV": -4.6, "upper_mark_eV": -0.6}, "S 3p": {"electrons_per_atom": 5.0, "centre_eV": -2.08, "lower_mark_eV": -4.1, "upper_mark_eV": -0.8}}, "shares_within_0.3_eV_of_the_valence_band_top_percent": {"Se 4p": 40, "S 3p": 36, "Ag 4d": 16, "Ba 5d": 3, "Gd 4f": 2, "Gd 5d": 2, "the rest": 2}, "shares_within_0.3_eV_of_the_conduction_band_bottom_percent": {"Gd 5d": 44, "Ba 5d": 34, "Gd 4f": 8, "S 3p": 4, "Ag 4d": 2, "Se 4p": 1, "the rest": 7}, "shares_of_the_highest_filled_state_percent": {"Se 4p": 44, "S 3p": 35, "Ag 4d": 15, "Gd 4f": 3, "Ba 5d": 2, "the rest": 1}, "shares_of_the_lowest_empty_state_percent": {"Gd 5d": 46, "Ba 5d": 37, "Ag 4d": 4, "S 3p": 3, "Se 4p": 1, "the rest": 8}}, "ground_state": {"method": "r²SCAN+rVV10", "program": "our DFT code", "energy_above_hull_meV_per_atom": 27, "magnetic_order": "antiferromagnetic"}, "notes_on_the_results": {"notes": ["Part of Gd 5d lies far down, among the s bands, which pull its lower mark down to −11.6 eV, and can pull its centre too, which comes out at −3.41 eV, so neither is given as a value.", "The highest energy at which Ba 5p holds most of the states is −12.45 eV, with no empty range between that and the next filled states."]}, "run_times": {"this_property": ["Our DFT code, r²SCAN+rVV10 single point with density of states, 2 runs (24 atoms, 48 k-points, 336-point k-mesh for the density of states, spin-polarised): 4.9 to 5.5 min each on 16 vCPUs (Intel Xeon).", "Of these, the runs added for the analysis of the shells (methods run: r²SCAN+rVV10) used 87 vCPU-minutes.", "Of these, the runs added for the analysis of the band edges (methods run: r²SCAN+rVV10) used 78 vCPU-minutes.", "A calculation may also rest on runs that weren't added for it."]}}